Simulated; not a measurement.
{"formula": "HgCoPu2O8", "space_group": "Cmmm", "property": "magnetic ground state among collinear orders", "method": {"name": "r²SCAN+U (U = 2.3 eV on Co and 1 eV on Pu)", "program": "dft", "known_error": "On oxides and halides with a U in our tests, it told rightly whether a magnet has a net moment or is an antiferromagnet in 158 of 184, missed measured ordered moments by 0.3 μB on average, and gave an order to 10 of 11 that really have none."}, "notes": ["The moments are spins alone, and a site's is that within a sphere whose radius is about 0.4 of its atom's shortest bond.", "A label such as O1 counts that element's sites, in the structure's order.", "The values with spin–orbit coupling rest on a further run, with no atom moved and the spins started along c. All the others leave it out. A small change in an actinide's spin doesn't show that the coupling matters little.", "The moments on plutonium are the spins alone, without the orbital moment, which opposes the spin and is usually as large or larger. The real moments on plutonium, and their order, may be quite different, or they may vanish.", "In our tests on oxides, the gap in r²SCAN with a U missed measured ones by 0.5 eV on average, and was about as often too wide as too narrow."], "caution": "Some of these results are doubtful; see the notes after them.", "values": {"magnetic_order": "antiferromagnetic", "kind_of_order_is_decided_in_this_method": true, "net_moment_μB_per_formula_unit": 0.0, "site_moments_μB": {"Co": [2.51, -2.51], "Pu": [1.93, -1.93], "O1": [0.05, -0.05], "O2": [0.1, -0.1], "O3": [0.12, -0.12]}, "with_spin_orbit": {"sizes_of_spin_moments_μB": {"Co": 2.51, "Pu": 1.76}}, "without_it_on_the_same_k_points": {"sizes_of_spin_moments_μB": {"Co": 2.51, "Pu": 1.93}}, "list_of_orders": [{"order": "the ground state's order (spins opposed in none of the Pu–Pu pairs at 3.47 Å, all of the Co–Pu pairs at 3.72 Å, none of the Pu–Pu pairs at 3.78 Å, none of the Co–Pu pairs at 3.80 Å and all of the Co–Co pairs at 4.68 Å)", "energy_meV_per_magnetic_atom": -7.1}, {"order": "parallel spins", "energy_meV_per_magnetic_atom": 0}, {"order": "spins opposed in none of the Pu–Pu pairs at 3.47 Å, all of the Co–Pu pairs at 3.72 Å, all of the Pu–Pu pairs at 3.78 Å, none of the Co–Pu pairs at 3.80 Å and all of the Co–Co pairs at 4.68 Å", "energy_meV_per_magnetic_atom": 1.1}, {"order": "spins opposed in all of the Pu–Pu pairs at 3.47 Å, half of the Co–Pu pairs at 3.72 Å, none of the Pu–Pu pairs at 3.78 Å, half of the Co–Pu pairs at 3.80 Å and none of the Co–Co pairs at 4.68 Å", "energy_meV_per_magnetic_atom": 23}, {"order": "Co opposed to Pu (spins opposed in none of the Pu–Pu pairs at 3.47 Å, all of the Co–Pu pairs at 3.72 Å, none of the Pu–Pu pairs at 3.78 Å, all of the Co–Pu pairs at 3.80 Å and none of the Co–Co pairs at 4.68 Å)", "energy_meV_per_magnetic_atom": 24}]}, "structure": {"cell": {"a": 6.569, "b": 6.78, "c": 7.249}, "sites": [["Hg", "2a", 0, 0, 0], ["Co", "2d", 0, 0, 0.5], ["Pu", "4l", 0, 0.5, 0.2607], ["O", "4g", 0.3099, 0, 0], ["O", "4h", 0.2955, 0, 0.5], ["O", "8n", 0, 0.2273, 0.2761]], "relaxed_in": "r²SCAN+U (U = 2.3 eV on Co and 1 eV on Pu)", "starting_structure": "a calculated one from the Alexandria database"}, "ground_state": {"method": "r²SCAN+U", "program": "dft", "energy_above_hull_meV_per_atom": 157}, "notes_on_the_results": {"notes": ["By their coarse meshes of k-points, the list's energies can be several meV off.", "Spins are parallel out to 3.47 Å, and opposed in all of the Co–Pu pairs at 3.71 Å and in none of the Pu–Pu pairs at 3.78 Å. The spins form alternating (100) layers, 3.3 Å apart.", "This is the lowest state found from 18 collinear starts. The list's distances and energies, per Co or Pu atom, are from rougher runs with fewer k-points, on the structure relaxed from parallel spins. With the two compared states relaxed and with the full k-points, this state lies 7.5 meV per Co or Pu atom below parallel spins. The list leaves out further states, from +8.4 up.", "An order of the f orbitals strains the crystal by up to 0.9% and shifts atoms by up to 0.08 Å, which is averaged out in the structure that is given.", "The electrons with a U may settle in several states, and this is the lowest that a search found in this cell. The orbitals with a U have less symmetry than the starting structure, and the atoms were free to follow. A run that starts from free atoms' orbitals, with high parallel spins, ends instead in another insulating state. That lies 16 meV per atom above the lowest state that a search of the orbitals finds, with both on a starting guess that a learned potential had relaxed and DFT hadn't."]}}